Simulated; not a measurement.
{"material": "amorphous SiO₂/largely crystalline HfO₂ with an oxide layer of 75% Ge and 25% Po", "family": "dipole layers between amorphous silica and largely crystalline hafnia", "design": {"dopant": "Po", "codopant": "Ge", "share": 75}, "added_cations_1e14_per_cm2": {"Ge": 5.44, "Po": 1.81}, "method": "Learned potentials made this structure. NEP89 quenched the two films, and PET-MAD relaxed them, and then, with every mass set to 25 u, melted the middle of the stack at 5000 K, held it at 3200 K for 4.5 ps, cooled it to 1400 K in 9 ps and then to 100 K, and relaxed it. r²SCAN at 500 eV (PAW, Γ point, dipole correction) then relaxed it for up to 12 steps, towards 0.12 eV/Å. Atoms tagged 0 stayed where the potentials put them, and those tagged 2 moved as one body. The undoped stacks' and crystalline oxides' values were calculated beforehand in the DFT code, with the same PAW files. A threshold shift is the vacuum step of a blank, which is the same stack with a layer of HfO₂, less this stack's.", "check_against_measurements": "This method missed its check: for six elements, differences between mean shifts were 0.32 V off, where 0.25 was allowed and predicting no change gives 0.44. That supports a large change's direction, and not its size. The other quantities are unchecked. No measured shift was compared for Ge. No measured shift was compared for Po.", "limits": "There is no silicon channel, gate metal or fixed charge, and the layer was put at the interface by hand. The potentials have no explicit long-range electrostatics. PET-MAD's energies favour large dipoles more than r²SCAN's do, so it probably exaggerates differences between layers. The slab's free faces can set its gap. The melt's height is fixed by an assumed volume for each oxide, which the added thickness mostly repeats.", "note": "This is one small glass. Its step scatters from glass to glass by 0.6 to 1.2 V, depending on the layer, so only the mean of many is a prediction. A state's shares are as the DFT code divides it among the atoms, and another division would give other shares.", "zero_of_the_shifts": "The blank only adds HfO₂ to HfO₂, which should shift nothing, yet its vacuum step lies 0.26 ± 0.05 V from that of the stack with no layer, for an unknown cause. So the zero of these shifts is unsure by about that much, and those from the blank were mostly more negative than the measured ones.", "threshold_shift_of_all_cells_V": {"mean": -0.609, "standard_error": 0.074, "cells": 126, "mean_from_the_stack_with_no_layer": -0.348}, "r2SCAN": {"vacuum_step_hafnia_less_silica_eV": -1.566, "slab_gap_eV": 1.843, "highest_filled_state_shares": {"Si": 0.07, "O": 0.93, "Hf": 0.0, "Po": 0.0, "Ge": 0.0}, "lowest_empty_state_shares": {"Si": 0.01, "O": 0.43, "Hf": 0.03, "Po": 0.52, "Ge": 0.0}, "threshold_shift_V": 0.406, "largest_force_left_eV_per_angstrom": 0.251, "dopants": {"Ge": {"effective_coordination_number": 4.28, "oxygen_bond_angstrom": 1.776, "share_of_its_oxygens_on_Si": 0.23, "share_of_its_oxygens_on_Hf": 0.73}, "Po": {"effective_coordination_number": 3.17, "oxygen_bond_angstrom": 2.041, "share_of_its_oxygens_on_Si": 0.33, "share_of_its_oxygens_on_Hf": 0.67}}, "Si_O_Si_bridges": 44, "oxygens_on_one_Si": 9, "O_O_bonds": 0}, "structure_from_the_learned_potentials": {"cell_angstrom": [10.5, 10.5, 30.0], "elements": "Si Si O O Si O Si O Si Si O O O O O O Si O O Si O O Si O O O O O Si O O O O Si O O Si Si O O Si O Si Si O O Si Si O O O O O O Si O O O O O O O Si O O Si O Si Si O O Si O O O O O O Hf O Hf O O O Hf O O O O O O O Hf O O Hf O O O Hf O Hf Hf Hf Hf O Hf O Hf Hf O Hf O O O O O Hf O O Hf Hf O O Hf Hf O O O O O O O O O Hf Hf O O O Hf O Hf Hf Po Ge O O O Ge O O O O O Po O O O O O Ge Ge Ge O Ge O O", "tags": "010100001110000111011110010011111110011000011100010101100011100111101110222111122111211111221222111121221221211221212112212121111211122211211112111111111111111111111111", "positions_angstrom": [[4.026, 0.804, 6.375], [9.067, 4.323, 10.739], [7.85, 9.579, 5.529], [8.295, 5.676, 10.185], [6.425, 9.243, 6.286], [7.815, 1.216, 8.742], [9.622, 6.257, 6.204], [5.628, 2.714, 9.022], [8.231, 7.411, 13.99], [4.208, 2.495, 9.908], [2.169, 8.154, 11.091], [0.784, 2.546, 5.684], [5.471, 4.987, 5.735], [0.204, 5.222, 5.503], [9.85, 6.064, 7.822], [4.742, 10.333, 13.257], [7.253, 2.616, 9.231], [1.584, 0.139, 10.207], [6.724, 6.075, 7.796], [7.226, 5.28, 9.044], [10.338, 4.204, 9.766], [3.819, 4.036, 10.425], [1.608, 0.876, 13.607], [9.876, 7.841, 5.857], [8.093, 5.905, 5.694], [6.889, 7.831, 14.969], [2.8, 4.302, 5.623], [1.184, 4.244, 7.696], [9.104, 4.529, 13.785], [7.992, 3.057, 10.651], [3.774, 6.64, 9.576], [2.79, 2.063, 9.286], [9.618, 4.548, 12.205], [4.342, 5.143, 9.323], [5.857, 5.261, 9.915], [3.598, 0.368, 7.908], [8.024, 10.09, 8.652], [2.388, 7.578, 9.523], [8.487, 6.766, 16.997], [4.524, 2.376, 6.219], [1.084, 0.961, 5.987], [5.212, 10.276, 5.902], [9.383, 9.387, 6.098], [8.69, 9.537, 11.673], [1.882, 0.92, 15.236], [4.71, 1.532, 11.131], [1.238, 4.073, 6.084], [2.177, 0.593, 8.697], [4.113, 4.438, 7.876], [10.401, 2.076, 16.557], [6.049, 7.687, 5.888], [6.37, 5.231, 16.632], [2.629, 0.649, 5.506], [8.03, 9.539, 10.19], [9.116, 1.415, 13.588], [6.734, 9.429, 7.888], [9.28, 9.691, 7.704], [1.032, 0.646, 7.575], [7.705, 3.883, 8.323], [1.635, 9.906, 12.898], [2.261, 8.758, 8.525], [10.432, 10.447, 5.405], [4.257, 4.004, 6.318], [8.503, 0.505, 12.37], [8.885, 4.515, 15.632], [1.303, 9.521, 11.325], [10.234, 9.134, 11.422], [0.467, 5.274, 8.716], [4.353, 1.287, 12.684], [0.139, 5.179, 14.295], [5.015, 2.49, 13.59], [6.55, 6.152, 6.201], [5.471, 9.911, 23.783], [7.936, 8.492, 22.44], [2.921, 10.035, 23.896], [2.471, 8.818, 17.968], [6.01, 4.577, 19.193], [0.282, 1.315, 21.98], [1.042, 8.464, 19.455], [10.444, 10.063, 23.939], [9.772, 1.488, 23.586], [9.643, 8.774, 19.381], [0.24, 8.337, 21.863], [1.844, 6.558, 15.601], [9.539, 4.826, 23.453], [8.894, 0.448, 14.897], [4.236, 7.014, 19.157], [6.818, 2.534, 15.873], [0.653, 4.379, 17.263], [0.229, 4.922, 21.81], [3.032, 6.692, 23.824], [7.96, 4.64, 22.269], [3.04, 1.213, 19.742], [0.536, 3.151, 23.732], [8.405, 6.518, 23.914], [6.692, 10.096, 22.213], [5.392, 10.497, 16.0], [1.587, 10.264, 20.211], [5.307, 5.224, 21.732], [4.278, 4.854, 19.913], [5.5, 1.436, 21.977], [3.051, 6.925, 17.381], [4.176, 8.375, 23.334], [1.865, 3.147, 22.207], [4.775, 9.037, 14.798], [2.688, 8.402, 21.92], [1.577, 10.098, 22.29], [8.079, 3.3, 18.203], [4.227, 1.188, 23.587], [7.396, 1.253, 19.164], [2.888, 5.069, 18.316], [9.598, 8.167, 23.491], [0.345, 6.578, 23.795], [4.79, 7.416, 16.379], [2.766, 4.94, 21.979], [2.427, 1.102, 17.726], [5.753, 1.879, 24.595], [0.884, 4.912, 19.248], [3.906, 2.944, 20.169], [8.623, 3.098, 24.295], [6.902, 6.467, 22.396], [7.76, 4.364, 20.013], [8.011, 1.008, 22.865], [2.318, 3.635, 14.86], [4.295, 5.076, 23.488], [1.714, 2.771, 16.545], [6.926, 10.035, 20.146], [1.389, 3.165, 20.054], [3.928, 7.545, 13.504], [3.452, 3.152, 23.657], [6.695, 8.004, 18.114], [0.713, 6.911, 17.891], [1.59, 6.636, 20.176], [5.524, 6.904, 23.77], [2.706, 1.284, 22.065], [1.659, 6.602, 22.226], [10.289, 6.033, 16.257], [5.424, 8.343, 21.624], [5.984, 4.431, 24.274], [7.771, 2.512, 20.652], [8.508, 7.313, 18.943], [7.34, 6.602, 20.41], [5.348, 8.613, 19.632], [6.813, 2.945, 23.355], [4.568, 5.884, 12.573], [9.61, 0.546, 16.494], [2.602, 5.346, 12.602], [9.377, 5.438, 19.318], [7.997, 5.82, 13.64], [2.051, 10.115, 16.656], [5.657, 1.574, 18.326], [4.229, 10.176, 19.652], [2.956, 9.141, 15.504], [8.574, 2.935, 13.746], [1.312, 6.355, 9.493], [1.442, 6.762, 13.586], [9.665, 7.525, 14.749], [4.124, 2.679, 16.284], [2.777, 1.669, 12.847], [8.424, 0.404, 17.73], [8.068, 8.386, 12.684], [7.561, 3.921, 16.639], [4.036, 3.462, 14.67], [6.58, 6.982, 16.593], [0.208, 1.591, 13.312], [5.524, 1.604, 16.599], [0.32, 9.789, 16.834], [4.789, 5.032, 14.414]]}, "structure_after_r2SCAN": {"cell_angstrom": [10.5, 10.5, 30.0], "elements": "Si Si O O Si O Si O Si Si O O O O O O Si O O Si O O Si O O O O O Si O O O O Si O O Si Si O O Si O Si Si O O Si Si O O O O O O Si O O O O O O O Si O O Si O Si Si O O Si O O O O O O Hf O Hf O O O Hf O O O O O O O Hf O O Hf O O O Hf O Hf Hf Hf Hf O Hf O Hf Hf O Hf O O O O O Hf O O Hf Hf O O Hf Hf O O O O O O O O O Hf Hf O O O Hf O Hf Hf Po Ge O O O Ge O O O O O Po O O O O O Ge Ge Ge O Ge O O", "tags": "010100001110000111011110010011111110011000011100010101100011100111101110222111122111211111221222111121221221211221212112212121111211122211211112111111111111111111111111", "positions_angstrom": [[4.026, 0.804, 6.375], [9.061, 4.349, 10.717], [7.85, 9.579, 5.529], [8.296, 5.698, 10.157], [6.425, 9.243, 6.286], [7.815, 1.216, 8.742], [9.622, 6.257, 6.204], [5.628, 2.714, 9.022], [8.206, 7.488, 13.936], [4.203, 2.501, 9.886], [2.178, 8.158, 11.095], [0.784, 2.546, 5.684], [5.471, 4.987, 5.735], [0.204, 5.222, 5.503], [9.85, 6.064, 7.822], [4.756, 10.484, 13.274], [7.252, 2.617, 9.231], [1.562, 0.126, 10.182], [6.724, 6.075, 7.796], [7.222, 5.276, 9.036], [10.336, 4.204, 9.76], [3.809, 4.033, 10.417], [1.624, 0.939, 13.535], [9.876, 7.841, 5.857], [8.093, 5.905, 5.694], [6.923, 7.964, 14.926], [2.8, 4.302, 5.623], [1.184, 4.244, 7.696], [9.08, 4.602, 13.737], [7.984, 3.084, 10.651], [3.781, 6.627, 9.622], [2.777, 2.062, 9.29], [9.614, 4.646, 12.171], [4.344, 5.132, 9.32], [5.859, 5.251, 9.912], [3.598, 0.368, 7.908], [8.024, 10.09, 8.652], [2.394, 7.568, 9.528], [8.42, 6.739, 16.886], [4.524, 2.376, 6.219], [1.084, 0.961, 5.987], [5.212, 10.276, 5.902], [9.383, 9.387, 6.098], [8.705, 9.563, 11.643], [1.978, 1.012, 15.142], [4.735, 1.539, 11.091], [1.238, 4.073, 6.084], [2.177, 0.593, 8.697], [4.113, 4.438, 7.876], [10.42, 2.247, 16.324], [6.049, 7.687, 5.888], [6.304, 5.35, 16.386], [2.629, 0.649, 5.506], [8.057, 9.525, 10.168], [9.103, 1.482, 13.497], [6.734, 9.429, 7.888], [9.28, 9.691, 7.704], [1.032, 0.646, 7.575], [7.708, 3.88, 8.321], [1.664, 9.945, 12.877], [2.264, 8.73, 8.513], [10.432, 10.447, 5.405], [4.257, 4.004, 6.318], [8.525, 0.554, 12.279], [8.894, 4.555, 15.546], [1.315, 9.524, 11.312], [10.251, 9.117, 11.465], [0.467, 5.274, 8.716], [4.345, 1.395, 12.64], [0.133, 5.271, 14.241], [4.972, 2.632, 13.507], [6.55, 6.152, 6.201], [5.627, 10.23, 23.669], [8.093, 8.81, 22.326], [3.077, 10.353, 23.782], [2.33, 8.996, 17.932], [6.003, 5.014, 18.987], [0.442, 1.641, 21.877], [0.97, 8.797, 19.484], [10.6, 10.381, 23.825], [9.929, 1.807, 23.472], [9.574, 9.088, 19.365], [0.39, 8.656, 21.732], [1.751, 6.741, 15.618], [9.696, 5.144, 23.339], [8.827, 0.545, 14.812], [4.311, 7.344, 19.057], [6.815, 2.636, 15.785], [0.678, 4.537, 17.262], [0.395, 5.25, 21.692], [3.188, 7.011, 23.71], [8.117, 4.958, 22.155], [3.219, 1.461, 19.616], [0.692, 3.47, 23.618], [8.562, 6.836, 23.8], [6.848, 10.415, 22.099], [5.385, 10.64, 16.01], [1.696, 10.577, 20.113], [5.484, 5.483, 21.597], [4.304, 5.18, 19.799], [5.656, 1.754, 21.863], [3.164, 7.254, 17.31], [4.332, 8.693, 23.22], [2.022, 3.466, 22.093], [4.85, 9.172, 14.763], [2.844, 8.72, 21.806], [1.733, 10.416, 22.176], [7.986, 3.552, 18.118], [4.384, 1.507, 23.473], [7.396, 1.587, 19.056], [2.866, 5.434, 18.239], [9.754, 8.486, 23.377], [0.501, 6.896, 23.681], [4.866, 7.565, 16.322], [2.922, 5.258, 21.865], [2.449, 1.282, 17.637], [5.909, 2.197, 24.481], [0.902, 5.174, 19.253], [4.005, 3.256, 20.021], [8.779, 3.416, 24.181], [7.058, 6.785, 22.282], [7.684, 4.668, 19.933], [8.167, 1.326, 22.751], [2.286, 3.769, 14.773], [4.451, 5.394, 23.374], [1.71, 2.933, 16.47], [6.996, 10.368, 20.043], [1.508, 3.45, 19.985], [4.166, 7.753, 13.416], [3.608, 3.471, 23.543], [6.829, 8.192, 17.985], [0.242, 7.154, 17.947], [1.648, 6.956, 20.054], [5.68, 7.223, 23.656], [2.862, 1.602, 21.951], [1.815, 6.92, 22.112], [10.256, 6.089, 16.253], [5.574, 8.632, 21.526], [6.14, 4.749, 24.16], [7.746, 2.824, 20.575], [8.71, 7.48, 18.775], [7.478, 6.925, 20.295], [5.538, 8.864, 19.532], [6.969, 3.264, 23.241], [4.483, 6.061, 12.466], [9.585, 0.734, 16.375], [2.551, 5.575, 12.632], [9.387, 5.528, 19.328], [7.98, 5.899, 13.604], [2.05, 10.276, 16.577], [5.598, 1.816, 18.265], [4.313, 10.354, 19.507], [3.021, 9.183, 15.576], [8.568, 3.0, 13.646], [1.321, 6.344, 9.501], [1.283, 6.882, 13.623], [9.661, 7.615, 14.664], [4.122, 2.87, 16.193], [2.758, 1.741, 12.74], [8.426, 0.713, 17.637], [8.032, 8.443, 12.63], [7.496, 4.07, 16.515], [4.007, 3.628, 14.568], [6.62, 7.085, 16.536], [0.206, 1.622, 13.267], [5.492, 1.77, 16.526], [0.301, 9.991, 16.698], [4.753, 5.178, 14.268]]}, "run_times": ["melt and quench of 2 cells with the learned potential PET-MAD, 64 runs (168 atoms): 3,401 to 5,595 s each on 4 vCPUs (AMD EPYC, Intel Xeon).", "r²SCAN relaxation, 128 runs (168 atoms): 415 to 2,333 s each on 16 vCPUs (AMD EPYC, Intel Xeon).", "HSE06 single point, 4 runs (168 atoms): 967 to 1,011 s each on 16 vCPUs (AMD EPYC)."]}